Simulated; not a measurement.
{"formula": "KSrBr3", "space_group": "R-3", "property": "electric field gradients and quadrupole couplings", "method": {"name": "r²SCAN+rVV10", "program": "dft", "known_error": "In our tests on 74 crystals, 83 quadrupole couplings of various elements lay typically 10% from the measured ones, and within 25% four times in five, though small ones can be far off."}, "notes": ["The gradients are for atoms at rest. Vzz is the tensor's principal value of largest size. A coupling is the size of eQVzz/h, for the isotope's tabulated quadrupole moment Q (Stone, IAEA, INDC(NDS)-0833, 2021).", "The remaining notes are on the crystal's structure and ground state.", "The gap of a halide in r²SCAN+rVV10 is typically 25 to 35% too narrow, by our tests."], "caution": "The crystal's structure or ground state is in some doubt; see the notes after the results.", "values": {"sites": {"K": {"Vzz_1e21_V_per_m2": 0.46, "asymmetry": 0.0, "isotope": "39K", "quadrupole_coupling_size_MHz": 0.668, "highest_NQR_line_MHz": 0.334}, "Sr": {"Vzz_1e21_V_per_m2": 0.6, "asymmetry": 0.0, "isotope": "87Sr", "quadrupole_coupling_size_MHz": 4.42, "highest_NQR_line_MHz": 0.737}, "Br": {"Vzz_1e21_V_per_m2": -3.81, "asymmetry": 0.44, "Vzz_axis": "at 86° to its shortest bond (to Sr)", "isotope": "79Br", "quadrupole_coupling_size_MHz": 28.4, "highest_NQR_line_MHz": 14.7}}}, "structure": {"cell": {"a": 7.912, "c": 21.124}, "sites": [["K", "6c", 0, 0, 0.1412], ["Sr", "6c", 0, 0, 0.3447], ["Br", "18f", 0.0219, 0.3834, 0.9186]], "relaxed_in": "r²SCAN+rVV10", "starting_structure": "a calculated one, made by putting other elements into a structure from the Materials Project or the Crystallography Open Database and relaxing it with the learned potential PET-OMat"}, "ground_state": {"method": "r²SCAN+rVV10", "program": "dft", "energy_above_hull_meV_per_atom": 47, "magnetic_order": "none"}, "notes_on_the_results": {"notes": ["By Löwdin's projections, Br's p orbital along the axis of Vzz holds 1.88 electrons, and the two across it 1.84 each on average. These counts move charge from anions to cations, so they compare only between sites with like neighbours, and to about 0.03 electron. In our tests an imbalance of under 0.2 electron followed the gradient poorly.", "The remaining notes are on the crystal's structure and ground state.", "Another structure of this formula, one built by analogy with a form of KCaBr₃, in space group Cmcm, lies 24 meV per atom below the crystal."]}, "run_times": {"this_property": ["r²SCAN+rVV10 single point with electric field gradients (10 atoms, 100 k-points): 19 s on 4 vCPUs (Intel Xeon).", "r²SCAN+rVV10 single point (10 atoms, 100 k-points): 25 s on 4 vCPUs (Intel Xeon).", "Together these used 2.9 vCPU-minutes."]}}